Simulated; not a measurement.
{"formula": "NaEuAsS4", "space_group": "Ama2", "property": "surface energy and band edges", "of": {"face": "(1 2 0)", "termination": "half a plane of S, with half a plane of EuS2 at 0.54 Å, half a plane of S at 1.08 Å and As at 1.35 Å beneath it as cut"}, "method": {"name": "r²SCAN on a slab, with HSE06 for the band edges that are marked so", "program": "our DFT code", "known_error": "Magnets with a gap are untested, and on ten faces of other crystals ionisation energies were on average 0.8 eV too low in r²SCAN and 0.4 eV off in HSE06, and up to 1.7 and 1.1 too low."}, "notes": ["The slab was started in the crystal's magnetic order, and no other was tried at the face.", "The band edges given are the crystal's own.", "Broken As–S bonds may be left dangling, and a face that rebonds can have a far lower energy and other band edges.", "The surface stress is rough: in our test on one face of a metal, it went from 0.8 to 1.9 N/m with the mesh and the thickness.", "The moments are sizes, for each element's outermost atoms, however deep those lie. Each is within a sphere whose radius is about 0.4 of its atom's shortest bond, so a change in that bond at the face changes the value by that alone.", "The cut isn't flat, but goes round some atoms.", "The cut breaks 7.9 Eu–S (2.91 to 3.24 Å), 5.3 Na–S (2.89 to 3.49 Å) and 1.3 As–S (2.20 Å) bonds per nm², for the two new faces together.", "The slab's atoms weren't shaken in DFT, so any distortion that orders the orbitals at the face may have been missed. In our tests with a U on six faces whose ions have a choice of orbitals, shaking lowered two surface energies, by 12 and 23%.", "The slab is bare and stoichiometric. A learned potential (PET-OMat) chose its cut and starting positions, from which r²SCAN relaxed it, with its middle held. A reconstruction may have been missed.", "The remaining notes are on the crystal's structure and ground state.", "r²SCAN can make the volume of a compound of divalent Eu 5% too small.", "r²SCAN puts europium's filled 4f states too high, so the real gap may be much wider than r²SCAN's.", "r²SCAN can choose the wrong magnetic order, or give one to a crystal that really has none."], "caution": "Some of these results are doubtful; see the notes after them.", "values": {"surface_energy_J_per_m2": 0.33, "ionisation_energy_eV": 4.96, "electron_affinity_eV": 4.77, "ionisation_energy_hse06_eV": 5.89, "electron_affinity_hse06_eV": 4.51, "work_function_eV": 5.07, "gap_at_face_eV": 0.0, "tensile_surface_stress_averaged_over_directions_N_per_m": 0.4, "outer_atoms_move_out_from_slab_middle_A": {"S": 0.01}, "moment_within_spheres_of_topmost_atoms_μB": {"Eu": 6.6}, "their_moment_within_spheres_in_the_crystal_μB": {"Eu": 6.77}}, "structure": {"cell": {"a": 9.979, "b": 9.964, "c": 6.784}, "sites": [["Na", "4b", 0.25, 0.1871, 0], ["Eu", "4a", 0, 0, 0.449], ["As", "4b", 0.25, 0.2836, 0.4741], ["S", "4b", 0.25, 0.0892, 0.6277], ["S", "4b", 0.25, 0.4353, 0.7102], ["S", "8c", 0.0688, 0.2847, 0.2927]], "relaxed_in": "r²SCAN", "starting_structure": "a measured one from the Crystallography Open Database", "slab": {"atoms": 140, "thickness_A": 22.3, "surface_cell": {"a": 6.78, "b": 22.31, "gamma": 90.0}}}, "ground_state": {"method": "r²SCAN", "program": "our DFT code", "energy_above_hull_meV_per_atom": 14, "magnetic_order": "antiferromagnetic"}, "notes_on_the_results": {"notes": ["Relaxing moves Eu atoms by up to 1.6 Å, so the values are of a face that has rearranged, and may no longer end as it was cut.", "The slab has next to no gap. That may be because its faces have states of their own, but also because its d or f electrons have filled other orbitals than in the crystal, so all its values are doubtful.", "In the slab's middle the Fermi level lies 0.1 eV under the crystal's gap. In a thick crystal, charge would pass between the face and the inside and bend the bands, so the ionisation energy and the affinity may be too low by about as much.", "The band edges in HSE06 rest on its gap for the crystal, of 1.38 eV. With divalent europium this gap depends on the code: VASP's is usually about 0.3 eV narrower than our DFT code's.", "HSE06 was run on a mesh that is coarse for a slab with no gap, so its band edges are less sure."]}, "run_times": {"this_property": ["The learned potential PET-OMat, first guess at the structure, which DFT may not use (28 atoms): 11 s on 4 vCPUs (AMD EPYC).", "The learned potential PET-OMat, screening and relaxations of candidate slabs, 5 runs: from 52 s (at most 96 atoms, 1 face) to 4.4 min (at most 200 atoms, 4 faces) on 16 vCPUs, summing to 13 min.", "Our DFT code, r²SCAN relaxation in a fixed cell, 7 runs (spin-polarised, cell with vacuum): from 1.8 min (56 atoms, 6 k-points, 5 steps) to 11 min (84 atoms, 12 k-points, 4 steps) on 16 vCPUs (AMD EPYC), summing to 41 min.", "Our DFT code, r²SCAN relaxation in a fixed cell (140 atoms, 12 k-points, spin-polarised, cell with vacuum, 8 steps): 22 min on 32 vCPUs (AMD EPYC).", "Our DFT code, r²SCAN single point, 16 runs (spin-polarised): from 24 s (28 atoms, 54 k-points) to 11 min (84 atoms, 24 k-points, cell with vacuum) on 16 vCPUs (AMD EPYC), summing to 60 min.", "Our DFT code, r²SCAN single point (140 atoms, 24 k-points, spin-polarised, cell with vacuum): 20 min on 32 vCPUs (Intel Xeon).", "Our DFT code, r²SCAN single point with band energies, 4 runs (spin-polarised): from 20 s (28 atoms, 3×3×3 k-mesh, bands at 1 k-point) to 12 min (84 atoms, 30 k-points, bands at 12 k-points, cell with vacuum) on 16 vCPUs (AMD EPYC), summing to 19 min.", "Our DFT code, r²SCAN single point with band energies (140 atoms, 24 k-points, bands at 11 k-points, spin-polarised, cell with vacuum): 26 min on 32 vCPUs (Intel Xeon).", "Our DFT code, HSE06 single point with band energies (28 atoms, 3×3×3 k-mesh, bands at 1 k-point, spin-polarised): 47 s on 32 vCPUs (AMD EPYC).", "Our DFT code, HSE06 single point, 2 runs (56 atoms, 6 k-points, spin-polarised, cell with vacuum): 15 to 16 min each on 16 vCPUs.", "Our DFT code, HSE06 single point (84 atoms, 3 k-points, spin-polarised, cell with vacuum): 16 min on 32 vCPUs (Intel Xeon).", "Together these used 88 vCPU-hours.", "These runs were for 4 cuts of its faces together."]}}